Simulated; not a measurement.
{"formula": "Ge3SiO8", "space_group": "P3_221", "property": "vacancy", "of": {"defect": "Ge vacancy", "charge": 0}, "method": {"name": "r²SCAN supercell, relaxed in a fixed cell", "program": "dft", "known_error": "In 25 pure metals the vacancy's energy was 0.3 eV from the measured one on average and up to 1.1 eV off, and five vacancies other than O's in compounds with a gap were 0.2 to 1.1 eV too low; no alloy or metallic compound was checked, and of magnetic compounds only two oxides, whose O vacancies were 0.3 and 0.9 eV too high."}, "notes": ["Only the neutral defect was calculated, though in a crystal with a gap a charged one may cost less.", "An element's sites are numbered in the order in which the structure lists them.", "The remaining notes are on the crystal's structure and ground state.", "The gap in r²SCAN is typically 20 to 30% too narrow, by our tests."], "values": {"formation_energy_with_its_atom_put_in_its_element_eV": null, "element_as": null, "change_of_net_moment_muB": null}, "structure": {"cell": {"a": 9.944, "c": 5.6}, "sites": [["Ge", "3a", 0.2703, 0, "2/3"], ["Ge", "6c", 0.2274, 0.73, 0.0142], ["Si", "3a", 0.7774, 0, "2/3"], ["O", "6c", 0.0523, 0.7101, 0.109], ["O", "6c", 0.0579, 0.1987, 0.0944], ["O", "6c", 0.1476, 0.4494, 0.4339], ["O", "6c", 0.1943, 0.5485, 0.9233]], "relaxed_in": "r²SCAN", "starting_structure": "an ordered model of a disordered alloy, made by putting other elements into a structure from the Materials Project or the Crystallography Open Database and relaxing it with the learned potential PET-OMat"}, "ground_state": {"method": "r²SCAN", "program": "dft", "energy_above_hull_meV_per_atom": 51, "magnetic_order": "none"}, "notes_on_the_results": {"notes": ["Its energy isn't settled. Of the 63 atoms over 5.0 Å away, it moves 2 by more than the 0.5 Å that is allowed. The largest such move is O's 0.64 Å, so the supercell may be too small for it, or the crystal unstable. In a supercell of 108 atoms that repeats every 11.4 Å, the calculation gave 10.29 eV for the vacancy on Ge2, against Ge (space group Fd-3m). A lone vacancy's energy in this crystal may be very different, so nothing here counts as a value. A learned potential (PET-OMat) gave DFT its first guess. 12 further starting structures for DFT had a new bond or two between the vacancy's anions. Those gave no clearly lower form."]}, "run_times": {"this_property": ["The learned potential PET-OMat, relaxations of a supercell with a vacancy (107 atoms, 2 defect positions): 2.8 min on 16 vCPUs (Intel Xeon).", "r²SCAN relaxation in a fixed cell, 29 runs (2×2×2 k-mesh): from 77 s (108 atoms, 10 steps) to 4.3 min (107 atoms, spin-polarised, 9 steps) on 16 vCPUs (AMD EPYC), summing to 69 min.", "r²SCAN single point, 56 runs: from 21 s (36 atoms, 81 k-points) to 1.8 min (107 atoms, 2×2×2 k-mesh, spin-polarised) on 16 vCPUs (AMD EPYC), summing to 71 min.", "r²SCAN single point (36 atoms, 24 k-points): 40 s on 4 vCPUs (AMD EPYC).", "Together these used 38 vCPU-hours.", "Its runs, timed or not, include those on the perfect crystal, but not any shared ones behind its element's energy."]}}